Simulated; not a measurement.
{"formula": "La5Si2P2", "space_group": "Cmce", "property": "magnetic ground state among collinear orders", "method": {"name": "r²SCAN+rVV10", "program": "dft", "known_error": "On metals with no moment on V to Ni or in an f shell in our tests, it told rightly whether a magnet has a net moment or is an antiferromagnet in 4 of 7, gave moments to 7 of 18 that have no magnetic order, and made weak magnets' moments several times too large. Its competing phases and elements may have used any of our builds. Put on one zero, their energies agreed within 0.13 meV per atom in nine of ten, but about one magnetic run in fifty ended in another state."}, "notes": ["The moments are spins alone, and a site's is that within a sphere whose radius is about 0.4 of its atom's shortest bond.", "A label such as La1 counts that element's sites, in the structure's order."], "caution": "Some of these results are doubtful; see the notes after them.", "values": {"magnetic_order": "ferromagnetic", "kind_of_order_is_decided_in_this_method": false, "net_moment_μB_per_formula_unit": 0.66, "magnetisation_T": 0.032, "site_moments_μB": {"La1": 0.1, "La2": 0.04}, "spin_polarisation_at_fermi_level_percent": -18}, "structure": {"cell": {"a": 15.098, "b": 7.925, "c": 8.039}, "sites": [["La", "4a", 0, 0, 0], ["La", "16g", 0.1428, 0.1762, 0.3305], ["Si", "8f", 0, 0.1107, 0.6109], ["P", "8d", 0.2, 0, 0]], "relaxed_in": "r²SCAN+rVV10", "starting_structure": "a calculated one from the Alexandria database"}, "ground_state": {"method": "r²SCAN+rVV10", "program": "dft", "energy_above_hull_meV_per_atom": 14}, "notes_on_the_results": {"notes": ["The polarisation is averaged over about 0.1 eV, and is negative since it favours the minority spin.", "The magnetic order is undecided, since the lowest states are too close to rank with confidence. One of them has no moments, and the values are for another. DFT often gives a metal weak moments that the real one lacks, so this one's may not be real.", "This is the lowest state found from eight collinear starts. With the full k-points, and relaxed only where that promised a gain, the best other state, which has no moments, lies 1.3 meV per magnetic atom higher. Most of the moment lies outside the spheres of the atoms that count as magnetic, so these energies aren't couplings between those atoms' spins. The atoms that count as magnetic here are 1/5 of the La."]}}